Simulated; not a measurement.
{"formula": "B6P", "space_group": "R-3m", "property": "the band gap in LAK, TASK, mTASK or HLE17, semilocal stand-ins for a hybrid", "method": {"name": "a meta-GGA made for gaps, starting from the crystal as relaxed in r²SCAN", "program": "VASP 6.6.1", "settings": {"functional": "HLE17"}, "run_in": "HLE17", "in_general": "Each meta-GGA is self-consistent on the ground state's structure and magnetic order, without spin–orbit coupling. Against measured gaps, our mean signed errors for s–p semiconductors and for insulators over 4.5 eV were: TASK +0.1 and −0.5 eV, mTASK +0.4 and +0.5, LAK −0.2 and −2.4, HLE17 −0.3 and −1.7, and r²SCAN −0.6 and −2.5. All were low for oxides with empty d shells, and TASK averaged −0.7 in oxides and fluorides. VASP gives the levels, and our own scripts find the band edges. Any check in GPAW calls Libxc through a wrapper of our own for LAK and HLE17, and makes some of its PAW files afresh.", "caveats": ["HLE17's authors scaled its exchange and correlation empirically, partly to match semiconductors' measured band gaps, and this crystal may have been among those used."]}, "structure": {"cell": {"a": 5.98, "c": 11.829}, "sites": [["B", "18h", 0.1046, 0.8954, 0.3826], ["B", "18h", 0.1555, 0.8445, 0.5284], ["P", "6c", 0, 0, 0.0949]], "relaxed_in": "r²SCAN", "starting_structure": "a calculated one from the Materials Project"}, "values": {"band_gap_in_HLE17_in_eV": 2.84, "excess_of_the_least_direct_gap_over_the_band_gap_in_HLE17_in_eV": 0.3}, "notes_on_the_results": {"notes": ["Band gap in HLE17, by VASP, on the structure that r²SCAN gave: 2.84 eV, indirect, from the zone-boundary point k = (0, 0, 1.5) to the zone-boundary point k = (0.5, 0, 0.5). The least direct gap is 3.14 eV, at the zone-boundary point k = (0, 0, 1.5). Here k is in the reciprocal axes of the conventional cell.", "Band gap in r²SCAN itself, by our DFT code in the ground state: 2.67 eV, indirect, from the zone-boundary point k = (0, 0, 1.5) to the zone-boundary point k = (0.5, 0, 0.5)."]}, "run_times": {"this_calculation": ["VASP, HLE17 ground state and band-edge search (14 atoms, 80 k-points): 1.9 min on 16 vCPUs (AMD EPYC)."]}}